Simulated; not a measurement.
{"formula": "Ag3Mg4Mo6O24", "space_group": "P-1", "property": "electric field gradients and quadrupole couplings", "method": {"name": "r²SCAN", "program": "dft", "known_error": "In our tests on 74 crystals, none a known magnet or with a U, 83 quadrupole couplings lay typically 10% from the measured ones, but small ones can be far off, and in four salts with nearly degenerate d orbitals Fe's Mössbauer splittings were mostly 1.6 to 3 times too large."}, "notes": ["The gradients are for atoms at rest. Vzz is the tensor's principal value of largest size. A coupling is the size of eQVzz/h, for the isotope's tabulated quadrupole moment Q (Stone, IAEA, INDC(NDS)-0833, 2021). A site's number counts its element's sites in the structure's order.", "The gradients are those of the magnetic state, whose order, uneven filling of the orbitals or slight distortion can give a site a gradient or an asymmetry that the structure's symmetry forbids. Where it makes a site's atoms differ, the largest is given. An NQR line leaves out the hyperfine field of that order, which would split it.", "The remaining notes are on the crystal's structure and ground state.", "Without a U, r²SCAN can turn an insulating oxide or halide with moments into a metal.", "r²SCAN can give a metal moments that are too large, or that the real one lacks, and can choose the wrong order."], "caution": "Some of these results are doubtful; see the notes after them.", "values": {"sites": {"Ag1": {"Vzz_1e21_V_per_m2": 4.32, "asymmetry": 0.24}, "Ag2": {"Vzz_1e21_V_per_m2": 8.2, "asymmetry": 0.24}, "Mg1": {"Vzz_1e21_V_per_m2": 0.18, "asymmetry": 0.14, "Vzz_axis": "at 70° to its shortest bond (to O)", "isotope": "25Mg", "quadrupole_coupling_size_MHz": 0.853, "highest_NQR_line_MHz": 0.255}, "Mg2": {"Vzz_1e21_V_per_m2": -0.53, "asymmetry": 0.61, "Vzz_axis": "towards a neighbouring O", "isotope": "25Mg", "quadrupole_coupling_size_MHz": 2.53, "highest_NQR_line_MHz": 0.714}, "Mo1": {"Vzz_1e21_V_per_m2": -4.84, "asymmetry": 0.83, "isotope": "95Mo", "quadrupole_coupling_size_MHz": 2.57, "highest_NQR_line_MHz": 0.7}, "Mo2": {"Vzz_1e21_V_per_m2": -3.83, "asymmetry": 0.73, "isotope": "95Mo", "quadrupole_coupling_size_MHz": 2.04, "highest_NQR_line_MHz": 0.564}, "Mo3": {"Vzz_1e21_V_per_m2": 2.31, "asymmetry": 0.96, "isotope": "95Mo", "quadrupole_coupling_size_MHz": 1.23, "highest_NQR_line_MHz": 0.327}, "O1": {"Vzz_1e21_V_per_m2": 2.61, "asymmetry": 0.93, "isotope": "17O", "quadrupole_coupling_size_MHz": 1.62, "highest_NQR_line_MHz": 0.433}, "O2": {"Vzz_1e21_V_per_m2": 3.25, "asymmetry": 0.17, "isotope": "17O", "quadrupole_coupling_size_MHz": 2.01, "highest_NQR_line_MHz": 0.601}, "O3": {"Vzz_1e21_V_per_m2": 2.09, "asymmetry": 0.05, "isotope": "17O", "quadrupole_coupling_size_MHz": 1.29, "highest_NQR_line_MHz": 0.388}, "O4": {"Vzz_1e21_V_per_m2": 1.98, "asymmetry": 0.3, "isotope": "17O", "quadrupole_coupling_size_MHz": 1.22, "highest_NQR_line_MHz": 0.36}, "O5": {"Vzz_1e21_V_per_m2": 3.37, "asymmetry": 0.09, "isotope": "17O", "quadrupole_coupling_size_MHz": 2.09, "highest_NQR_line_MHz": 0.625}, "O6": {"Vzz_1e21_V_per_m2": 2.4, "asymmetry": 0.81, "isotope": "17O", "quadrupole_coupling_size_MHz": 1.48, "highest_NQR_line_MHz": 0.405}, "O7": {"Vzz_1e21_V_per_m2": 2.01, "asymmetry": 0.33, "isotope": "17O", "quadrupole_coupling_size_MHz": 1.24, "highest_NQR_line_MHz": 0.365}, "O8": {"Vzz_1e21_V_per_m2": 4.33, "asymmetry": 0.67, "isotope": "17O", "quadrupole_coupling_size_MHz": 2.68, "highest_NQR_line_MHz": 0.748}, "O9": {"Vzz_1e21_V_per_m2": 3.43, "asymmetry": 0.35, "isotope": "17O", "quadrupole_coupling_size_MHz": 2.12, "highest_NQR_line_MHz": 0.623}, "O10": {"Vzz_1e21_V_per_m2": -4.28, "asymmetry": 0.96, "isotope": "17O", "quadrupole_coupling_size_MHz": 2.65, "highest_NQR_line_MHz": 0.706}, "O11": {"Vzz_1e21_V_per_m2": 2.25, "asymmetry": 0.44, "isotope": "17O", "quadrupole_coupling_size_MHz": 1.39, "highest_NQR_line_MHz": 0.403}, "O12": {"Vzz_1e21_V_per_m2": 2.57, "asymmetry": 0.53, "isotope": "17O", "quadrupole_coupling_size_MHz": 1.59, "highest_NQR_line_MHz": 0.454}}}, "structure": {"cell": {"a": 6.957, "b": 8.594, "c": 10.32, "alpha": 108.55, "beta": 104.57, "gamma": 102.98}, "sites": [["Ag", "1a", 0, 0, 0], ["Ag", "2i", 0.332, 0.8488, 0.359], ["Mg", "2i", 0.0311, 0.6922, 0.5164], ["Mg", "2i", 0.3747, 0.4651, 0.1039], ["Mo", "2i", 0.1158, 0.5964, 0.8365], ["Mo", "2i", 0.2101, 0.1622, 0.7606], ["Mo", "2i", 0.4098, 0.2492, 0.3653], ["O", "2i", 0.0225, 0.227, 0.6549], ["O", "2i", 0.0804, 0.5583, 0.6497], ["O", "2i", 0.119, 0.513, 0.1501], ["O", "2i", 0.1537, 0.9391, 0.6729], ["O", "2i", 0.1653, 0.8167, 0.927], ["O", "2i", 0.2049, 0.2122, 0.9407], ["O", "2i", 0.2578, 0.3235, 0.4665], ["O", "2i", 0.2745, 0.0247, 0.2543], ["O", "2i", 0.3301, 0.5331, 0.9214], ["O", "2i", 0.3367, 0.7203, 0.5108], ["O", "2i", 0.4321, 0.3576, 0.2496], ["O", "2i", 0.4634, 0.2685, 0.7652]], "relaxed_in": "r²SCAN", "starting_structure": "a guess, made by putting other elements into another crystal's structure, and relaxing or resizing it with learned potentials"}, "ground_state": {"method": "r²SCAN", "program": "dft", "energy_above_hull_meV_per_atom": 1, "magnetic_order": "ferromagnetic", "kind_of_order_is_decided_in_this_method": false}, "notes_on_the_results": {"notes": ["At Ag1, Ag2, Mo1, Mo2, Mo3, O1, O2, O3, O4, O5, O6, O7, O8, O9, O10, O11 and O12, a coarser mesh of k-points may change the gradient by up to a quarter, or by 0.04 × 10²¹ V/m² where it is small.", "Where the asymmetry is near 1, Vzz's sign and axis say little.", "The remaining notes are on the crystal's structure and ground state.", "The magnetic order is undecided, since the lowest states are too close to rank with confidence.", "The ground state's Fermi level lies about 0.6 eV above a gap of about 0.4 eV, with 5 electrons between them for every 37 atoms, and about 0.1 eV below a gap of about 2.8 eV, with 1 hole between them for every 37 atoms. A functional without exact exchange, or a high symmetry, can spread out a carrier that the real crystal traps."]}, "run_times": {"this_property": ["r²SCAN single point with electric field gradients, 2 runs (37 atoms, spin-polarised): 2.6 min (120 k-points) and 5.0 min (240 k-points) on 16 vCPUs (AMD EPYC)."]}}